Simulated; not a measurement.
{"material": "Si₀.₉₀₆₂₅Sn₀.₀₉₃₇₅/Si₀.₄₃₇₅Ge₀.₅₆₂₅ on Si₀.₅Ge₀.₅(001)", "family": "junctions of silicon, germanium and tin", "design": {"substrate": "Si0.5Ge0.5", "face": "001", "first": "Si0.90625Sn0.09375", "second": "Si0.4375Ge0.5625"}, "junction": "Si₀.₉₀₆₂₅Sn₀.₀₉₃₇₅/Si₀.₄₃₇₅Ge₀.₅₆₂₅ on Si₀.₅Ge₀.₅(001)", "substrate": "Si0.5Ge0.5", "face": "001", "method": "VASP 6.6.1. Each layer is strained to the substrate's lattice and relaxed in r²SCAN+rVV10. Its band edges are HSE06's, plus the shift that spin–orbit coupling gives the valence edge in r²SCAN. A superlattice of the two, relaxed in r²SCAN, lines them up. An alloy's conduction edge is the centre of its lowest unfolded valley. In both layers, high levels have a lower weight in that centre, which falls to nothing between 1.2 and 1.6 eV above the mean energy of the lower half of the valley's weight. In both layers, the small cell gives only each valley's mean over its equivalent points, which is split as the same strain splits it in the parent crystals, by their HSE06 runs. A parent with no gap, or with no run under this sign of strain, takes a similar crystal's splitting. In group IV, X keeps the small cell's own splitting. An alloy's valence edge comes from the centre of its cell's three top levels, split again by the standard three-band formula, with its parents' calculated splitting under this strain and the cell's own strength of spin–orbit coupling.", "check_against_measurements": {"summary": "Against 19 measured junctions on (001), the barrier for holes missed by 0.10 eV on average, which passed narrowly. Most were measured by only one laboratory each, 17 have pure silicon as one side, and only three differ in tin, by up to 10%. The four barriers for electrons all join silicon to alloys with at most 35% germanium, so those in germanium-rich or tin alloys are unchecked, as are junctions of germanium with its tin alloys, the (110) face and the gaps.", "properties": {"barrier for holes": {"bar": "met", "least_change_taken_as_resolved": "0.2 eV"}, "barrier for electrons": {"bar": "missed, with only four measured junctions against the six needed, though those were 0.05 eV off on average", "least_change_taken_as_resolved": "0.2 eV"}}}, "limits": "The atoms are at rest and the interfaces abrupt. Each layer is taken as coherent and uniform, whether or not it could be grown so. This method's gaps are mostly too small, by up to about 0.3 eV in cubic III–V compounds, 0.5 in cubic II–VI ones and 0.9 in ZnO, so it can close a narrow gap that is really open. Against the centre of the top levels in cells of 256 atoms, in r²SCAN without spin–orbit coupling, an alloy's valence edge was mostly within 0.04 eV, but up to 0.12 too low in alloys of very unlike anions, whose highest, partly localised level lay up to 0.18 above it. The small cell also mixes the valleys, so the conduction edge can lie 0.3 eV or more above the cell's lowest level, and is then uncertain by about 0.1. The check against measurements was made without the lower weight of high levels or the parents' splitting of the valleys, so it doesn't test those steps.", "definition": "A barrier is the step in energy that a carrier meets in passing from the first layer into the second, as the mean of the superlattice's two interfaces. For electrons it is the second layer's conduction edge less the first's, and for holes the first layer's valence edge less the second's.", "barriers_eV": {"HSE06": {"electrons": 0.252, "holes": null}, "HSE06 with spin–orbit coupling": {"electrons": 0.252, "holes": null}}, "alignment_as_calculated": null, "first_layer": {"material": "Si0.90625Sn0.09375", "cell": "one special quasirandom structure of 32 atoms", "unstrained_a_by_Vegards_law_A": 5.535, "mean_strain_in_plane_percent": 0.11, "strain_along_growth_axis_percent": -0.18, "mean_tensile_stress_in_plane_GPa": 0.3, "mean_bond_lengths_A": {"Si–Si": 2.37, "Si–Sn": 2.527, "Sn–Sn": 2.691}, "band_gap_eV": {"HSE06": 0.946, "HSE06 with spin–orbit coupling": 0.892}, "HSE06_valleys_above_conduction_edge_eV": {"Δ": [0.02, 0.02, 0.0], "X": [0.13, 0.15, 0.03], "L": [0.84, 0.84, 0.84, 0.84], "Γ": [1.87]}, "splitting_of_top_two_valence_bands_from_its_parents_under_this_strain_eV": 0.009, "small_cells_own_highest_level_above_the_valence_edge_eV": null, "structure_before_relaxing": {"cell_A": [[7.836, 0.0, 0.0], [0.0, 7.836, 0.0], [0.0, 0.0, 11.059]], "symbols": ["Si", "Si", "Si", "Si", "Si", "Si", "Si", "Si", "Si", "Si", "Si", "Si", "Si", "Si", "Si", "Si", "Si", "Si", "Si", "Si", "Si", "Si", "Sn", "Si", "Si", "Si", "Si", "Si", "Si", "Sn", "Si", "Sn"], "positions_A": [[0.0, 0.0, 0.691], [1.959, 0.0, 2.074], [1.959, 1.959, 3.456], [0.0, 1.959, 4.838], [0.0, 0.0, 6.221], [1.959, 0.0, 7.603], [1.959, 1.959, 8.985], [0.0, 1.959, 10.368], [0.0, 3.918, 0.691], [1.959, 3.918, 2.074], [1.959, 5.877, 3.456], [0.0, 5.877, 4.838], [0.0, 3.918, 6.221], [1.959, 3.918, 7.603], [1.959, 5.877, 8.985], [0.0, 5.877, 10.368], [3.918, 0.0, 0.691], [5.877, 0.0, 2.074], [5.877, 1.959, 3.456], [3.918, 1.959, 4.838], [3.918, 0.0, 6.221], [5.877, 0.0, 7.603], [5.877, 1.959, 8.985], [3.918, 1.959, 10.368], [3.918, 3.918, 0.691], [5.877, 3.918, 2.074], [5.877, 5.877, 3.456], [3.918, 5.877, 4.838], [3.918, 3.918, 6.221], [5.877, 3.918, 7.603], [5.877, 5.877, 8.985], [3.918, 5.877, 10.368]]}, "structure_after_relaxing": {"cell_A": [[7.836, 0.0, 0.0], [0.0, 7.836, 0.0], [0.0, 0.0, 11.05]], "symbols": ["Si", "Si", "Si", "Si", "Si", "Si", "Si", "Si", "Si", "Si", "Si", "Si", "Si", "Si", "Si", "Si", "Si", "Si", "Si", "Si", "Si", "Si", "Sn", "Si", "Si", "Si", "Si", "Si", "Si", "Sn", "Si", "Sn"], "positions_A": [[0.042, -0.009, 0.742], [1.942, -0.004, 2.128], [1.94, 1.938, 3.451], [0.02, 1.937, 4.801], [0.024, 0.001, 6.16], [1.94, 0.014, 7.571], [1.951, 1.955, 8.986], [0.132, 1.951, 10.485], [0.022, 3.94, 0.719], [1.941, 3.921, 2.128], [1.957, 5.895, 3.432], [0.036, 5.89, 4.782], [0.133, 3.908, 6.063], [1.935, 3.898, 7.564], [1.849, 5.875, 8.872], [0.033, 5.903, 10.377], [3.883, 0.091, 0.843], [5.897, 0.019, 2.103], [5.896, 1.959, 3.479], [3.896, 1.937, 4.806], [3.898, -0.023, 6.188], [5.9, -0.077, 7.469], [5.867, 1.852, 9.093], [3.772, 1.947, 10.497], [3.897, 3.832, 0.819], [5.895, 3.898, 2.101], [5.876, 5.875, 3.452], [3.879, 5.888, 4.784], [3.779, 3.926, 6.093], [5.892, 4.001, 7.472], [6.007, 6.001, 8.969], [3.904, 5.896, 10.374]]}}, "second_layer": {"material": "Si0.4375Ge0.5625", "cell": "one special quasirandom structure of 32 atoms", "unstrained_a_by_Vegards_law_A": 5.555, "mean_strain_in_plane_percent": -0.25, "strain_along_growth_axis_percent": -0.1, "mean_tensile_stress_in_plane_GPa": -0.2, "mean_bond_lengths_A": {"Ge–Ge": 2.436, "Si–Ge": 2.395, "Si–Si": 2.357}, "band_gap_eV": {"HSE06": 1.022, "HSE06 with spin–orbit coupling": 0.958}, "HSE06_valleys_above_conduction_edge_eV": {"Δ": [0.0, 0.0, 0.04], "X": [0.14, 0.14, 0.13], "L": [0.37, 0.37, 0.37, 0.37], "Γ": [1.31]}, "splitting_of_top_two_valence_bands_from_its_parents_under_this_strain_eV": 0.023, "small_cells_own_highest_level_above_the_valence_edge_eV": 0.002, "structure_before_relaxing": {"cell_A": [[7.836, 0.0, 0.0], [0.0, 7.836, 0.0], [0.0, 0.0, 11.136]], "symbols": ["Si", "Ge", "Ge", "Si", "Si", "Si", "Ge", "Si", "Ge", "Ge", "Si", "Si", "Ge", "Ge", "Si", "Ge", "Ge", "Si", "Ge", "Si", "Ge", "Si", "Ge", "Ge", "Ge", "Ge", "Si", "Ge", "Ge", "Si", "Si", "Ge"], "positions_A": [[0.0, 0.0, 0.696], [1.959, 0.0, 2.088], [1.959, 1.959, 3.48], [0.0, 1.959, 4.872], [0.0, 0.0, 6.264], [1.959, 0.0, 7.656], [1.959, 1.959, 9.048], [0.0, 1.959, 10.44], [0.0, 3.918, 0.696], [1.959, 3.918, 2.088], [1.959, 5.877, 3.48], [0.0, 5.877, 4.872], [0.0, 3.918, 6.264], [1.959, 3.918, 7.656], [1.959, 5.877, 9.048], [0.0, 5.877, 10.44], [3.918, 0.0, 0.696], [5.877, 0.0, 2.088], [5.877, 1.959, 3.48], [3.918, 1.959, 4.872], [3.918, 0.0, 6.264], [5.877, 0.0, 7.656], [5.877, 1.959, 9.048], [3.918, 1.959, 10.44], [3.918, 3.918, 0.696], [5.877, 3.918, 2.088], [5.877, 5.877, 3.48], [3.918, 5.877, 4.872], [3.918, 3.918, 6.264], [5.877, 3.918, 7.656], [5.877, 5.877, 9.048], [3.918, 5.877, 10.44]]}, "structure_after_relaxing": {"cell_A": [[7.836, 0.0, 0.0], [0.0, 7.836, 0.0], [0.0, 0.0, 11.099]], "symbols": ["Si", "Ge", "Ge", "Si", "Si", "Si", "Ge", "Si", "Ge", "Ge", "Si", "Si", "Ge", "Ge", "Si", "Ge", "Ge", "Si", "Ge", "Si", "Ge", "Si", "Ge", "Ge", "Ge", "Ge", "Si", "Ge", "Ge", "Si", "Si", "Ge"], "positions_A": [[-0.029, 0.014, 0.694], [1.925, -0.022, 2.086], [1.952, 1.95, 3.526], [-0.008, 1.928, 4.9], [-0.001, -0.014, 6.243], [1.927, -0.022, 7.614], [1.921, 1.92, 9.02], [-0.009, 1.927, 10.427], [-0.0, 3.903, 0.666], [1.946, 3.941, 2.116], [1.923, 5.887, 3.494], [-0.006, 5.91, 4.846], [-0.03, 3.933, 6.215], [1.946, 3.94, 7.64], [1.95, 5.913, 8.99], [-0.008, 5.911, 10.372], [3.948, -0.016, 0.722], [5.91, -0.022, 2.086], [5.885, 1.92, 3.497], [3.926, 1.946, 4.875], [3.918, 0.014, 6.272], [5.908, -0.022, 7.613], [5.916, 1.951, 8.99], [3.926, 1.947, 10.401], [3.918, 3.936, 0.694], [5.89, 3.94, 2.114], [5.915, 5.914, 3.468], [3.926, 5.89, 4.818], [3.949, 3.903, 6.243], [5.89, 3.94, 7.638], [5.886, 5.885, 8.964], [3.925, 5.891, 10.341]]}}, "superlattice_before_relaxing": {"cell_A": [[7.836, 0.0, 0.0], [0.0, 7.836, 0.0], [0.0, 0.0, 33.224]], "symbols": ["Si", "Si", "Si", "Si", "Si", "Si", "Si", "Si", "Si", "Si", "Si", "Si", "Si", "Si", "Si", "Si", "Si", "Si", "Si", "Si", "Si", "Si", "Sn", "Si", "Si", "Si", "Si", "Si", "Si", "Sn", "Si", "Sn", "Si", "Si", "Si", "Si", "Si", "Si", "Si", "Si", "Si", "Si", "Si", "Si", "Si", "Si", "Si", "Si", "Si", "Ge", "Ge", "Si", "Si", "Si", "Ge", "Si", "Ge", "Ge", "Si", "Si", "Ge", "Ge", "Si", "Ge", "Ge", "Si", "Ge", "Si", "Ge", "Si", "Ge", "Ge", "Ge", "Ge", "Si", "Ge", "Ge", "Si", "Si", "Ge", "Si", "Ge", "Ge", "Si", "Ge", "Ge", "Si", "Si", "Ge", "Si", "Ge", "Si", "Ge", "Ge", "Si", "Ge"], "positions_A": [[0.042, 7.827, 0.742], [1.942, 7.833, 2.128], [1.94, 1.938, 3.451], [0.02, 1.937, 4.801], [0.024, 0.001, 6.16], [1.94, 0.014, 7.571], [1.951, 1.955, 8.986], [0.132, 1.951, 10.485], [0.022, 3.94, 0.719], [1.941, 3.921, 2.128], [1.957, 5.895, 3.432], [0.036, 5.89, 4.782], [0.133, 3.908, 6.063], [1.935, 3.898, 7.564], [1.849, 5.875, 8.872], [0.033, 5.903, 10.377], [3.883, 0.091, 0.843], [5.897, 0.019, 2.103], [5.896, 1.959, 3.479], [3.896, 1.937, 4.806], [3.898, 7.813, 6.188], [5.9, 7.759, 7.469], [5.867, 1.852, 9.093], [3.772, 1.947, 10.497], [3.897, 3.832, 0.819], [5.895, 3.898, 2.101], [5.876, 5.875, 3.452], [3.879, 5.888, 4.784], [3.779, 3.926, 6.093], [5.892, 4.001, 7.472], [6.007, 6.001, 8.969], [3.904, 5.896, 10.374], [0.042, 7.827, 11.792], [1.942, 7.833, 13.178], [1.94, 1.938, 14.501], [0.02, 1.937, 15.851], [0.022, 3.94, 11.769], [1.941, 3.921, 13.178], [1.957, 5.895, 14.482], [0.036, 5.89, 15.832], [3.883, 0.091, 11.894], [5.897, 0.019, 13.154], [5.896, 1.959, 14.529], [3.896, 1.937, 15.856], [3.897, 3.832, 11.869], [5.895, 3.898, 13.151], [5.876, 5.875, 14.503], [3.879, 5.888, 15.834], [7.807, 0.014, 17.269], [1.925, 7.814, 18.661], [1.952, 1.95, 20.101], [7.828, 1.928, 21.475], [7.835, 7.822, 22.819], [1.927, 7.814, 24.189], [1.921, 1.92, 25.595], [7.827, 1.927, 27.002], [7.836, 3.903, 17.241], [1.946, 3.941, 18.691], [1.923, 5.887, 20.069], [7.83, 5.91, 21.421], [7.806, 3.933, 22.79], [1.946, 3.94, 24.215], [1.95, 5.913, 25.566], [7.828, 5.911, 26.947], [3.948, 7.82, 17.297], [5.91, 7.814, 18.661], [5.885, 1.92, 20.072], [3.926, 1.946, 21.45], [3.918, 0.014, 22.847], [5.908, 7.814, 24.188], [5.916, 1.951, 25.565], [3.926, 1.947, 26.976], [3.918, 3.936, 17.269], [5.89, 3.94, 18.69], [5.915, 5.914, 20.043], [3.926, 5.89, 21.393], [3.949, 3.903, 22.818], [5.89, 3.94, 24.213], [5.886, 5.885, 25.539], [3.925, 5.891, 26.917], [7.807, 0.014, 28.368], [1.925, 7.814, 29.76], [1.952, 1.95, 31.2], [7.828, 1.928, 32.574], [7.836, 3.903, 28.34], [1.946, 3.941, 29.79], [1.923, 5.887, 31.168], [7.83, 5.91, 32.52], [3.948, 7.82, 28.396], [5.91, 7.814, 29.76], [5.885, 1.92, 31.171], [3.926, 1.946, 32.549], [3.918, 3.936, 28.368], [5.89, 3.94, 29.788], [5.915, 5.914, 31.142], [3.926, 5.89, 32.492]]}, "superlattice_after_relaxing": {"cell_A": [[7.836, 0.0, 0.0], [0.0, 7.836, 0.0], [0.0, 0.0, 33.224]], "symbols": ["Si", "Si", "Si", "Si", "Si", "Si", "Si", "Si", "Si", "Si", "Si", "Si", "Si", "Si", "Si", "Si", "Si", "Si", "Si", "Si", "Si", "Si", "Sn", "Si", "Si", "Si", "Si", "Si", "Si", "Sn", "Si", "Sn", "Si", "Si", "Si", "Si", "Si", "Si", "Si", "Si", "Si", "Si", "Si", "Si", "Si", "Si", "Si", "Si", "Si", "Ge", "Ge", "Si", "Si", "Si", "Ge", "Si", "Ge", "Ge", "Si", "Si", "Ge", "Ge", "Si", "Ge", "Ge", "Si", "Ge", "Si", "Ge", "Si", "Ge", "Ge", "Ge", "Ge", "Si", "Ge", "Ge", "Si", "Si", "Ge", "Si", "Ge", "Ge", "Si", "Ge", "Ge", "Si", "Si", "Ge", "Si", "Ge", "Si", "Ge", "Ge", "Si", "Ge"], "positions_A": [[-0.017, 7.83, 0.727], [1.962, 7.837, 2.025], [1.97, 1.926, 3.392], [0.029, 1.931, 4.741], [0.031, 0.006, 6.13], [1.938, 0.017, 7.557], [1.95, 1.956, 8.974], [0.14, 1.949, 10.479], [-0.011, 3.918, 0.739], [1.965, 3.91, 2.067], [1.962, 5.901, 3.365], [0.054, 5.891, 4.754], [0.142, 3.898, 6.027], [1.931, 3.894, 7.546], [1.847, 5.875, 8.853], [0.04, 5.908, 10.366], [3.937, 0.012, 0.734], [5.875, -0.009, 2.107], [5.869, 1.955, 3.452], [3.891, 1.932, 4.794], [3.893, 7.811, 6.176], [5.904, 7.76, 7.451], [5.866, 1.852, 9.088], [3.762, 1.947, 10.496], [3.931, 3.901, 0.736], [5.873, 3.919, 2.106], [5.874, 5.872, 3.469], [3.863, 5.89, 4.764], [3.772, 3.926, 6.075], [5.897, 3.998, 7.448], [6.008, 6.002, 8.956], [3.898, 5.898, 10.367], [0.057, 7.827, 11.795], [1.936, 7.832, 13.231], [1.926, 1.965, 14.545], [-0.012, 1.937, 15.895], [0.028, 3.943, 11.756], [1.929, 3.93, 13.194], [1.951, 5.877, 14.548], [-0.024, 5.904, 15.855], [3.863, 0.093, 11.902], [5.898, 0.026, 13.125], [5.909, 1.96, 14.506], [3.928, 1.964, 15.832], [3.888, 3.834, 11.873], [5.903, 3.898, 13.128], [5.881, 5.882, 14.459], [3.937, 5.877, 15.83], [7.804, -0.007, 17.24], [1.934, 7.813, 18.627], [1.952, 1.95, 20.079], [7.83, 1.926, 21.466], [7.836, 7.822, 22.817], [1.923, 7.814, 24.199], [1.918, 1.916, 25.617], [7.828, 1.922, 27.035], [7.822, 3.929, 17.229], [1.953, 3.944, 18.662], [1.932, 5.89, 20.05], [7.83, 5.915, 21.404], [7.806, 3.935, 22.786], [1.945, 3.94, 24.227], [1.948, 5.916, 25.583], [7.829, 5.912, 26.974], [3.95, 7.834, 17.223], [5.9, 7.818, 18.63], [5.884, 1.915, 20.061], [3.924, 1.945, 21.445], [3.916, 0.018, 22.854], [5.912, 7.814, 24.197], [5.919, 1.95, 25.586], [3.926, 1.942, 27.006], [3.93, 3.925, 17.226], [5.882, 3.94, 18.684], [5.904, 5.921, 20.028], [3.924, 5.895, 21.394], [3.949, 3.903, 22.822], [5.892, 3.939, 24.223], [5.888, 5.886, 25.555], [3.925, 5.895, 26.941], [7.806, 0.01, 28.411], [1.922, 7.81, 29.818], [1.955, 1.953, 31.259], [7.821, 1.958, 32.631], [7.84, 3.902, 28.376], [1.951, 3.941, 29.836], [1.923, 5.88, 31.233], [7.826, 5.874, 32.598], [3.95, 7.815, 28.443], [5.915, 7.81, 29.82], [5.884, 1.934, 31.217], [3.936, 1.951, 32.62], [3.915, 3.937, 28.395], [5.887, 3.943, 29.819], [5.917, 5.898, 31.2], [3.931, 5.88, 32.568]]}, "notes_on_the_results": {"why_null": "Values of holes, small_cells_own_highest_level_above_the_valence_edge_eV and alignment_as_calculated that aren't known to be sound are left out."}, "run_times": ["r²SCAN+rVV10 relaxation of a strained layer in VASP, 2 runs (32 atoms): 1,378 to 1,490 s each on 16 vCPUs (AMD EPYC).", "r²SCAN and HSE06 levels of a strained layer in VASP, 2 runs (32 atoms): 703 to 2,045 s each on 16 vCPUs (AMD EPYC, Intel Xeon).", "r²SCAN levels of a strained layer, without and with spin–orbit coupling, in VASP, 2 runs (32 atoms): 215 to 721 s each on 16 vCPUs (AMD EPYC).", "r²SCAN relaxation of the superlattice in VASP (96 atoms): 733 s on 60 vCPUs (AMD EPYC)."]}